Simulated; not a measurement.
{"material": "amorphous Si₆₄B₃₆ oxide", "family": "silicate glasses and oxynitrides", "design": {"base": "Si", "second": "B", "second_percent": 36, "third": null, "third_percent": 0, "fourth": null, "fourth_percent": 0, "nitrogen": 0}, "nominal_atomic_percent": {"B": 12.77, "O": 64.54, "Si": 22.7}, "method": "One cell of this glass, which learned potentials quenched from the melt and DFT then relaxed. One cell's values scatter about the glass's. Springs kept the hot anions from pairing. So fast a quench leaves more disorder than a real glass has, and the composition may really crystallise or unmix. VASP then calculated the cells in r²SCAN+rVV10 at one k-point, without spin. A cell counts as relaxed if no force is over 0.15 eV/Å. A learned potential proposes how the ions follow a strain or a field, and directions in which it slides are pinned. That can leave one cell's modulus a fifth too high. The moduli are Voigt's averages, an upper bound. Neighbours are counted within 1.32 times the cation's usual distance to its three nearest anions, and their means are over the cations. The mean bond length averages each kind of bond's median. The formation energy is from the elements' crystals and molecules, whose runs had their own cutoff and k-meshes, with no correction. The electrons' responses are plain r²SCAN's. The spectrum is of independent electrons on a finer mesh, with the empty bands raised by HSE06's shift. Tauc's line is fitted where α is 30,000 to 200,000 per cm, and no gap is given where it ends well below the cells' lowest transitions. The index is at 633 nm, from ε∞ in a finite field, with that spectrum's dispersion.", "check_against_measurements": {"summary": "Against measurements on dense films and bulk glasses of oxides and oxynitrides, this method's mean error, and its root-mean-square error in a change, were: density 1% low and 5% (45 cases); Young's modulus 18% low and 21% (29 cases); index 1% high and 3% (34 cases); dielectric constant κ 3% low and 37% (76 cases); Tauc gap 13% low and 23% (31 cases, and 1 with no value). Over amorphous materials of all sorts, they were 1% high and 2% for 50 bond lengths, and 1% high and 13% for 53 coordination numbers. No formation energy or thermal conductivity was compared.", "properties": {"density": {"bar": "met", "least_change_taken_as_resolved": "12%"}, "Young's modulus": {"bar": "missed, with an error in a change of 21% (23% among films), against a bar of 11% and 64% for predicting no change", "least_change_taken_as_resolved": "26%"}, "refractive index": {"bar": "missed, with an error in a change of 4.1% among films, against a bar of 3.5% and 19% for predicting no change", "least_change_taken_as_resolved": "7%"}, "dielectric constant κ": {"bar": "missed, with an error in a change of 37% (45% among films), against a bar of 15% and 90% for predicting no change", "least_change_taken_as_resolved": "57%"}, "Tauc gap": {"bar": "missed, with an error in a change of 23%, against a bar of 9% and 39% for predicting no change", "least_change_taken_as_resolved": "26%"}, "mean bond length": {"bar": "missed, with an error in a change of 2.7% among films, against a bar of 2% and 22% for predicting no change", "least_change_taken_as_resolved": "4%"}, "mean coordination number": {"bar": "missed, with an error in a change of 13% (15% among films), against a bar of 10% and 69% for predicting no change", "least_change_taken_as_resolved": "17%"}}}, "atoms_in_the_cell": {"B": 12, "O": 64, "Si": 23}, "density_g_per_cm3": 2.026, "youngs_modulus_gpa": 40.206, "mean_coordination": 3.657, "mean_bond_length_angstrom": 1.547, "formation_energy_ev_per_atom": -2.83, "static_dielectric_constant": 3.47, "refractive_index": 1.443, "tauc_gap_ev": 8.5, "bulk_modulus_gpa": 29.427, "shear_modulus_gpa": 15.801, "electronic_dielectric_constant": 2.061, "hse06_gap_between_levels_at_gamma_ev": 7.4, "failures": [], "structure_from_the_learned_potential": {"cubic_cell_side_angstrom": 11.392, "positions_angstrom": {"B": [[2.749, 1.048, 4.169], [5.29, 11.35, 10.116], [1.216, 9.301, 11.199], [3.182, 8.074, 8.022], [7.257, 7.589, 7.461], [10.383, 8.669, 5.95], [1.241, 4.426, 10.181], [0.765, 7.493, 7.274], [0.589, 1.992, 9.756], [10.355, 8.978, 0.929], [7.398, 0.278, 8.738], [4.81, 10.369, 0.73]], "O": [[7.386, 5.115, 10.233], [6.756, 7.472, 1.107], [2.005, 6.231, 2.267], [2.037, 8.196, 11.155], [4.186, 10.804, 1.854], [5.831, 4.997, 1.323], [6.896, 9.71, 2.528], [9.214, 2.392, 7.631], [10.817, 1.382, 9.422], [10.514, 6.227, 2.875], [4.773, 9.974, 4.167], [1.711, 3.614, 6.61], [9.417, 9.612, 6.099], [7.256, 8.933, 7.57], [6.721, 6.83, 8.452], [4.407, 3.49, 5.913], [5.416, 6.065, 5.775], [1.501, 5.248, 11.234], [3.086, 6.743, 4.646], [10.666, 8.08, 4.748], [5.699, 11.147, 0.023], [0.627, 3.222, 10.358], [7.462, 3.15, 0.608], [10.886, 8.729, 2.177], [7.912, 4.62, 7.645], [0.252, 4.203, 1.889], [11.229, 9.186, 11.298], [5.014, 2.459, 1.377], [11.155, 8.375, 7.029], [4.388, 6.701, 11.297], [9.306, 3.908, 3.101], [0.668, 6.173, 6.891], [2.748, 8.714, 2.904], [6.542, 2.447, 7.201], [8.966, 8.994, 0.751], [8.239, 3.25, 5.358], [3.799, 2.33, 7.848], [7.953, 11.332, 7.529], [5.454, 4.433, 8.44], [7.79, 7.026, 6.314], [2.464, 11.14, 3.847], [4.571, 6.905, 2.503], [6.319, 7.939, 4.342], [1.755, 10.551, 11.097], [3.947, 0.092, 9.888], [2.849, 3.851, 1.59], [8.148, 1.017, 9.609], [3.217, 5.632, 7.071], [4.475, 9.165, 0.205], [1.817, 7.968, 8.015], [2.613, 1.441, 5.471], [8.585, 7.891, 3.064], [1.729, 1.292, 9.553], [9.335, 5.044, 0.735], [7.118, 10.309, 5.208], [6.113, 11.344, 9.037], [3.17, 1.918, 3.217], [2.752, 1.409, 0.567], [1.574, 4.873, 8.948], [3.911, 8.041, 6.847], [9.264, 3.338, 10.115], [6.754, 3.259, 3.143], [7.494, 5.519, 4.192], [3.836, 8.23, 9.202]], "Si": [[10.179, 4.845, 2.126], [3.51, 10.116, 3.17], [3.039, 2.682, 6.398], [3.081, 7.129, 3.072], [6.313, 9.52, 4.057], [3.434, 2.352, 1.679], [9.358, 2.016, 9.202], [6.784, 6.619, 5.109], [7.943, 3.978, 3.962], [3.629, 8.058, 10.795], [7.783, 8.527, 1.8], [7.992, 3.163, 6.934], [1.749, 5.05, 7.375], [6.241, 3.463, 1.619], [7.938, 10.037, 6.58], [1.645, 4.893, 1.418], [2.575, 0.478, 10.645], [8.364, 4.18, 11.136], [5.122, 3.216, 7.398], [5.415, 6.537, 1.174], [6.853, 5.239, 8.709], [10.178, 7.743, 3.258], [3.927, 6.631, 6.024]]}}, "structure_relaxed_by_dft": {"cubic_cell_side_angstrom": 11.383, "positions_angstrom": {"B": [[2.746, 1.057, 4.16], [5.297, 11.326, 10.112], [1.216, 9.275, 11.184], [3.203, 8.082, 7.993], [7.239, 7.592, 7.457], [10.363, 8.663, 5.946], [1.247, 4.443, 10.168], [0.764, 7.496, 7.26], [0.597, 1.991, 9.765], [10.343, 8.963, 0.914], [7.388, 0.293, 8.715], [4.823, 10.332, 0.732]], "O": [[7.367, 5.122, 10.244], [6.757, 7.448, 1.097], [1.998, 6.226, 2.27], [2.045, 8.175, 11.126], [4.183, 10.785, 1.842], [5.824, 4.981, 1.343], [6.873, 9.69, 2.513], [9.221, 2.413, 7.633], [10.805, 1.387, 9.442], [10.504, 6.219, 2.886], [4.748, 9.942, 4.159], [1.715, 3.612, 6.603], [9.382, 9.591, 6.08], [7.224, 8.939, 7.544], [6.698, 6.837, 8.45], [4.417, 3.48, 5.918], [5.429, 6.037, 5.769], [1.486, 5.273, 11.223], [3.102, 6.738, 4.635], [10.665, 8.085, 4.74], [5.727, 11.088, 0.016], [0.649, 3.232, 10.34], [7.454, 3.139, 0.607], [10.878, 8.72, 2.165], [7.891, 4.628, 7.656], [0.252, 4.198, 1.882], [11.221, 9.154, 11.275], [5.007, 2.441, 1.372], [11.126, 8.365, 7.031], [4.392, 6.668, 11.269], [9.306, 3.893, 3.111], [0.666, 6.171, 6.881], [2.721, 8.71, 2.897], [6.54, 2.445, 7.233], [8.953, 8.983, 0.742], [8.212, 3.254, 5.367], [3.789, 2.328, 7.859], [7.945, 11.339, 7.507], [5.434, 4.435, 8.455], [7.79, 7.019, 6.318], [2.458, 11.144, 3.821], [4.563, 6.921, 2.482], [6.318, 7.931, 4.35], [1.752, 10.529, 11.115], [3.948, 0.086, 9.917], [2.848, 3.854, 1.559], [8.141, 1.03, 9.593], [3.222, 5.633, 7.057], [4.477, 9.124, 0.222], [1.838, 7.981, 7.963], [2.627, 1.435, 5.47], [8.58, 7.889, 3.058], [1.728, 1.275, 9.564], [9.315, 5.046, 0.753], [7.092, 10.323, 5.188], [6.103, 11.356, 9.021], [3.157, 1.948, 3.221], [2.733, 1.396, 0.59], [1.593, 4.886, 8.938], [3.949, 8.035, 6.827], [9.255, 3.352, 10.112], [6.749, 3.244, 3.146], [7.503, 5.517, 4.178], [3.847, 8.229, 9.184]], "Si": [[10.172, 4.838, 2.136], [3.495, 10.107, 3.156], [3.041, 2.675, 6.401], [3.075, 7.13, 3.064], [6.294, 9.51, 4.047], [3.425, 2.356, 1.678], [9.354, 2.028, 9.204], [6.794, 6.609, 5.107], [7.937, 3.97, 3.961], [3.64, 8.034, 10.773], [7.772, 8.513, 1.79], [7.984, 3.171, 6.945], [1.753, 5.053, 7.364], [6.233, 3.445, 1.623], [7.914, 10.043, 6.559], [1.642, 4.897, 1.41], [2.568, 0.462, 10.66], [8.351, 4.184, 11.138], [5.116, 3.211, 7.415], [5.411, 6.519, 1.165], [6.831, 5.249, 8.72], [10.176, 7.742, 3.255], [3.946, 6.623, 6.01]]}}, "run_times": ["melt and quench on the learned potential PET-MAD-S 1.6 (with VASP's single points, to correct its pressure), 6 runs (96 to 104 atoms): 3,154 to 7,059 s each on 4 vCPUs (AMD EPYC, Intel Xeon).", "r²SCAN+rVV10 relaxation in VASP, 6 runs (96 to 104 atoms): 318 to 580 s each on 16 vCPUs (AMD EPYC).", "r²SCAN response to a field in VASP, 4 runs (96 to 104 atoms): 840 to 1,787 s each on 16 vCPUs (AMD EPYC).", "r²SCAN response to a field in VASP (again, by damped steps, as the Born charges had missed their sum rule), 4 runs (96 to 104 atoms): 1,014 to 2,680 s each on 16 vCPUs (AMD EPYC, Intel Xeon).", "r²SCAN+rVV10 force constants in VASP, 4 runs (96 to 104 atoms): 295 to 624 s each on 16 vCPUs (AMD EPYC).", "r²SCAN+rVV10 elastic constants in VASP, 6 runs (96 to 104 atoms): 568 to 901 s each on 16 vCPUs (AMD EPYC, Intel Xeon).", "HSE06 levels in VASP, 4 runs (96 to 104 atoms): 101 to 163 s each on 16 vCPUs (AMD EPYC, Intel Xeon).", "r²SCAN optical spectrum in VASP, 4 runs (96 to 104 atoms): 380 to 690 s each on 16 vCPUs (AMD EPYC, Intel Xeon)."]}